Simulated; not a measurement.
{"formula": "PrAsO4", "space_group": "I4_1/a", "property": "elastic stiffness", "method": {"name": "r²SCAN, from the stresses under strains of about 1% with the atoms relaxed, at 0 K", "program": "our DFT code", "known_error": "In our tests of r²SCAN on semiconductors and insulators without moments, the bulk modulus was typically 6% from the measured one (167 crystals), and the shear modulus 4%, mostly too high (57)."}, "notes": ["The constants are the independent ones, in Voigt's notation, with x along a and y in the plane of a and b.", "The first three moduli are a polycrystal's, as Hill's means of Reuss's and Voigt's bounds, and they give the sound speeds and the Debye temperature. The hydrostatic bulk modulus is a single crystal's, in the limit of zero pressure. The minimum conductivity is Cahill's estimate of what vibrations alone would carry in the same solid fully disordered, at high temperature, and isn't the crystal's.", "An elastically stable crystal can still have unstable vibrations.", "With 4f held in the core, any softening from those electrons' order or their response to a strain is left out. In our tests on 19 such crystals of trivalent lanthanides, eight of them elements, the bulk modulus was typically 4% from the measured one.", "The remaining notes are on the crystal's structure and ground state.", "Pr is calculated as trivalent, with its 4f electrons held in the core, so their moment and levels are left out. Its PAW file is pslibrary's, regenerated with an added f projector that was set by agreement with VASP.", "Pr's filled 4f level can really lie above the anions' bands, and narrow the gap greatly.", "The gap in r²SCAN is usually too narrow, unless a real 4f level lies inside it."], "structure": {"origin_choice": 2, "cell": {"a": 5.15, "c": 11.743}, "sites": [["Pr", "4a", 0, 0.25, 0.125], ["As", "4b", 0, 0.25, 0.625], ["O", "16f", 0.1324, 0.0049, 0.702]], "relaxed_in": "r²SCAN", "starting_structure": "a calculated one from the Materials Project"}, "values": {"bulk_modulus_GPa": 145, "shear_modulus_GPa": 61.1, "young_modulus_GPa": 161, "poisson_ratio": 0.32, "elastically_stable": true, "elastic_constants_GPa": {"C11": 232, "C12": 122, "C13": 101, "C33": 205, "C44": 63.7, "C66": 78.7, "C16": -28.7}, "density_g_per_cm3": 5.97, "hydrostatic_bulk_modulus_GPa": 145, "bulk_modulus_bounds_GPa": [145, 146], "shear_modulus_bounds_GPa": [57.9, 64.3], "universal_anisotropy_index": 0.56, "bulk_over_shear_modulus": 2.38, "young_moduli_along_x_y_z_GPa": [132, 132, 148], "linear_compressibilities_along_x_y_z_per_TPa": [1.99, 1.99, 2.92], "longitudinal_sound_speed_km_per_s": 6.17, "transverse_sound_speed_km_per_s": 3.2, "mean_sound_speed_km_per_s": 3.58, "debye_temperature_K": 454, "minimum_lattice_thermal_conductivity_W_per_m_K": 1.3}, "ground_state": {"method": "r²SCAN", "program": "our DFT code", "energy_above_hull_meV_per_atom": 0, "magnetic_order_without_4f_moments": "none"}, "run_times": {"this_property": ["Our DFT code, r²SCAN relaxation in a fixed cell for the elastic constants, 5 runs (12 atoms, 128 k-points): from 6 s (1 step) to 18 s (5 steps) on 16 vCPUs (AMD EPYC), summing to 68 s."]}}